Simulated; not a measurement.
{"formula": "CuSiF6", "space_group": "P-1", "property": "effective masses", "method": {"name": "r²SCAN without spin–orbit coupling or phonons, as the bare bands' conductivity masses, averaged over each edge's carriers at 300 K", "program": "The DFT code and BoltzTraP2 26.3.1"}, "notes": ["A carrier's mass is the harmonic mean over directions.", "The distance to the next band is the least at one k-point, among the states within 0.1 eV of the edge.", "A density-of-states mass is that of one band with both spins which would hold as many carriers.", "The moments are held in their order, which a real crystal may have lost at 300 K. Another order, even of nearly the same energy, can halve or double a heavy mass.", "Values are capped at 50 mₑ. A heavier mass is only rough, and the interpolation's noise can make it far too light.", "Coordinates of k are in the reciprocal axes of the conventional cell.", "The remaining notes are on the crystal's structure and ground state.", "r²SCAN can choose the wrong magnetic order, or give one to a crystal that really has none."], "caution": "Some of these results are doubtful; see the notes after them.", "structure": {"cell": {"a": 4.728, "b": 4.881, "c": 5.023, "alpha": 63.03, "beta": 89.78, "gamma": 61.38}, "sites": [["Cu", "1a", 0, 0, 0], ["Si", "1f", 0.5, 0, 0.5], ["F", "2i", 0.1499, 0.1227, 0.262], ["F", "2i", 0.2635, 0.1268, 0.7298], ["F", "2i", 0.4191, 0.4184, 0.2871]], "relaxed_in": "r²SCAN", "starting_structure": "a calculated one from the Alexandria database"}, "values": {"electron_mass_mₑ": 18, "electron_masses_by_direction_mₑ": {"along c": 6.9, "at 5° from a": 41, "at 5° from the normal to the ac plane": "over 50"}, "electron_density_of_states_mass_mₑ": 17, "effective_density_of_conduction_states_at_300_K_per_cm3": 1.7e+21, "conduction_bottom_at": "near k = (0.45, 0.24, 0.49)", "distance_to_the_next_conduction_band_of_its_spin_eV": "over 5", "distance_to_the_conduction_bottom_of_the_other_spin_eV": 4.43, "hole_mass_mₑ": 50, "hole_masses_by_direction_mₑ": {"at 19° from the normal to the ab plane": 27, "at 13° from [1−10]": "over 50", "at 14° from [111]": "over 50"}, "hole_density_of_states_mass_mₑ": 18, "effective_density_of_valence_states_at_300_K_per_cm3": 1.9e+21, "valence_top_at": "zone-boundary point k = (0, 0.5, 0.5)", "distance_to_the_next_valence_band_of_its_spin_eV": 0.87, "distance_to_the_valence_top_of_the_other_spin_eV": 0.85}, "ground_state": {"method": "r²SCAN", "program": "dft", "energy_above_hull_meV_per_atom": 2, "magnetic_order": "ferromagnetic", "kind_of_order_is_decided_in_this_method": false}, "notes_on_the_results": {"notes": ["Electrons, whose edge lies at a point near k = (0.45, 0.24, 0.49): 6.93 mₑ along c, 40.9 at 5° from a and 710 at 5° from the normal to the ac plane, with a harmonic mean of 17.6. Their density-of-states mass, that of one band with both spins which would hold as many carriers as all their valleys do, is 16.8 mₑ. At the edge's own wavevector, the next band of its spin lies 7.52 eV higher. Among the states within 0.1 eV of the edge, that vertical distance falls to about 5.12 eV. The other spin's edge lies about 4.43 eV higher.", "Holes, whose edge lies at the zone-boundary point k = (0, 0.5, 0.5): 27.1 mₑ at 19° from the normal to the ab plane, 72 at 13° from [1−10] and 100 at 14° from [111], with a harmonic mean of 49.7. Their density-of-states mass, that of one band with both spins which would hold as many carriers as all their valleys do, is 17.7 mₑ. At the edge's own wavevector, the next band of its spin lies 1.11 eV lower. Among the states within 0.1 eV of the edge, that vertical distance falls to about 0.87 eV. The other spin's edge lies about 0.85 eV lower.", "HSE06 puts the conduction bottom at zone-boundary point k = (0.5, 0.5, 0.5), so the electrons' masses may differ from these.", "HSE06 puts the valence top at zone-boundary point k = (0, 0.5, 0), so the holes' masses may differ from these.", "The gap of these bands, 1.23 eV, is well under HSE06's, 4.80, but HSE06 can overstate the gaps of such compounds, so either may be the nearer.", "The remaining notes are on the crystal's structure and ground state.", "The crystal's relaxation began in space group R-3 with 8 atoms in the primitive cell, and didn't keep that symmetry.", "The magnetic order is undecided, since the lowest states are too close to rank with confidence.", "The gap depends on the order: in r²SCAN and on the same k-points, another state, with opposed spins and no net moment, has a gap that is 0.09 eV wider.", "Without a U, the gap in r²SCAN of a compound with moments on an open d shell can be several times too narrow."], "on_the_method": {"known_error": "We have no test on magnets or on bands as narrow as its electrons' and holes', whose masses depend strongly on the functional, and whose real carriers often hop as small polarons."}}, "run_times": {"this_property": ["r²SCAN single point with band energies, 5 runs (8 atoms, 448 k-points, spin-polarised): from 11 s (bands at 1 k-point) to 16 s (bands at 79 k-points) on 16 vCPUs (AMD EPYC), summing to 69 s.", "BoltzTraP2, band interpolation and Boltzmann transport (8 atoms, 2 bands, 364 irreducible k-points): 4 s on 4 vCPUs (AMD EPYC).", "Together these used 19 vCPU-minutes."]}}